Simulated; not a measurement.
{"formula": "Ta4SiP", "space_group": "P4/mcc", "property": "orbital make-up of the electronic states", "method": {"name": "r²SCAN, with Löwdin's projections of the states", "program": "our DFT code", "known_error": "In our tests on 61 crystals, our DFT code and VASP agreed within 0.05 eV on a centre and 1 point on a share nine times in ten, but another choice of orbitals often changes a share by 10 to 60% of itself, and typically moves a centre by 0.1 eV, or by 0.3 for an early metal's d and 0.7 for a metal's p."}, "notes": ["Our DFT code projects the states on free atoms' orbitals, made orthogonal by Löwdin's method, and our own script averages over energy, so counts and shares are approximate.", "A shell's centre is the mean energy of the middle 80% of its filled states, over all its element's atoms, and its marks are the means around their 10% and 90% points. Its count includes its share of the bonds, so a formally empty shell has one too.", "Energies are from the Fermi level, and states are counted down to −17 eV. A shell may have gaps between its marks, so its centre is a mean and needn't be a level. Weight in a distant band can pull a mark far out, and the centre too.", "Densities of states are of both spins, and are converged to about 5%, except beside narrow peaks and in dips. Those at the Fermi level are averaged over about 0.1 eV, so beside a steep edge they take in its tail.", "The rest of the states lies in shells that aren't named, such as most elements' outer s, or in no orbital, as between the atoms. Most metals' empty p shells aren't projected on, so their neighbours' counts and shares take in part of that weight.", "These states are calculated without spin–orbit coupling, which would split Ta 5d."], "values": {"filled_shells": {"Ta 5d": {"electrons_per_atom": 4.1, "centre_eV": -2.83, "lower_mark_eV": -6.7, "upper_mark_eV": -0.7}, "Si 3p": {"electrons_per_atom": 2.9, "centre_eV": -4.66, "lower_mark_eV": -8.3, "upper_mark_eV": -2.3}, "P 3p": {"electrons_per_atom": 3.4, "centre_eV": -5.95, "lower_mark_eV": -8.9, "upper_mark_eV": -3.1}}, "states_at_the_fermi_level_per_eV_per_atom": 0.59, "mean_states_per_eV_per_atom_in_ranges_from_the_fermi_level": {"−1.5 to 0 eV": 0.47, "−0.3 to 0 eV": 0.54, "0 to 0.3 eV": 0.6, "0 to 1.5 eV": 0.56}, "shares_at_the_fermi_level_percent": {"Ta 5d": 85, "P 3p": 2, "Si 3p": 2, "the rest": 10}, "states_at_the_fermi_level_per_eV_per_atom_of_its_element": {"Ta 5d": 0.76, "Si 3p": 0.074, "P 3p": 0.08}}, "structure": {"cell": {"a": 6.069, "c": 5.118}, "sites": [["Ta", "8m", 0.1689, 0.3391, 0], ["Si", "2a", 0, 0, 0.25], ["P", "2c", 0.5, 0.5, 0.25]], "relaxed_in": "r²SCAN", "starting_structure": "a calculated one from the Alexandria database"}, "ground_state": {"method": "r²SCAN", "program": "our DFT code", "energy_above_hull_meV_per_atom": 71, "magnetic_order": "none"}, "notes_on_the_results": {"notes": ["Within 1.5 eV of the Fermi level the density of states, per eV and atom and averaged over about 0.1 eV, is highest (0.67) at +0.30 eV. Within 1.5 eV of the Fermi level it is lowest (0.34) at −1.40 eV."]}, "run_times": {"this_property": ["Our DFT code, r²SCAN single point with density of states (12 atoms, 252 k-points, 1,573-point k-mesh for the density of states): 14 s on 16 vCPUs (AMD EPYC)."]}}